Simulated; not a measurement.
{"material": "amorphous ZrO₂", "defect": "Mo in place of Zr", "method": "These results are calculated by density functional theory, in the hybrid HSE06 unless a key names another functional. The film is modelled by 6 periodic cells, with no surface, which were chosen from 12 for a low energy and a wide gap. First the learned potential PET-MAD-S 1.6 quenched them from the melt at about 70 K/ps, with springs to keep hot anions from pairing. r²SCAN then aged each by keeping whichever of over 100 local disturbances lowered it, and r²SCAN+rVV10 relaxed it to zero stress. Plain r²SCAN then relaxed its atoms once more. Each site is a random Zr atom of a cell. The film only relaxes about the defect, and isn't melted or annealed with it, so an impurity that was there during growth may be bonded otherwise. Our plane-wave PAW DFT code relaxed each charge at fixed volume and spin, first in r²SCAN (500 eV) from distorted starts and from the neighbouring charges' structures, and then in HSE06 (450 eV) from the best of those, at Γ. Spin–orbit coupling and zero-point motion are left out. Charged cells have Kumagai and Oba's correction, and vertical levels that of Gake et al., both in our own code, with the film's dielectric constants from perturbation theory in r²SCAN, at Γ in one to three of its cells.", "known_error": "In our tests, mostly on vacancies, H and main-group guests in oxides and nitrides, a site's thermodynamic level in HSE06 moved by 0.05 eV in VASP at the same structures (root mean square), by 0.2 in a cell four times as large, and by 0.2 with 60% more starts, which moved a mean of six sites by 0.1. Most hardly moved, and a few by 1 eV or more. Those starts moved HSE06's vertical levels by 0.4 eV, and formation energies in both HSE06 and r²SCAN by 0.2, apart from two sites in Si₃N₄. Where we compared them, HSE06's gaps of such cells lay from about 1.5 eV under measured ones (SiO₂ and AlN) to about 1 over (Nb₂O₅), so whether a level near an edge is in a real film's gap isn't settled.", "check_against_measurements": "In HSE06, eleven vertical levels in amorphous oxides were 0.9 eV from measured absorption, photoemission and detrapping energies (root mean square), which misses our bar of 0.6, though an absorption also has the attraction that these leave out. The error in a change was 1.2 eV, against 2.1 for predicting none. HSE06's thermodynamic levels in two silicate glasses failed against redox potentials in melts: under 80% of pairs were in order, and changes were worse than predicting none. A melt compensates each charge and these cells don't, and the errors follow the defect's charge, by about 1 eV for each unit.", "definitions": "A level is the Fermi level at which two relaxed charges are equal in energy, whatever barrier lies between them. A vertical level keeps the atoms of its first charge, and has no attraction between electron and hole. Each method's edges are its own highest filled and lowest empty levels of the same cell with nothing added. They can be tail states, and they and the film's own traps can lie on the miscoordinated atoms that a fast quench leaves. U is the level at which a charge gains an electron less that at which it loses one. It is given only at sites where every carrier is on or beside the defect, and the spin on the Mo changes in both steps with no bond between anions made or broken, so its mean needn't be the difference of the mean levels. A carrier counts as spread if under about half of it lies in a sphere of 15 atoms' volume. So small a cell can't hold a shallow, hydrogen-like state. A state with no unpaired electron is spin-restricted. Each method has its own state of each charge, which is the lowest that it found, except that one with a spread carrier has to be 0.7 eV lower to count, and one with a carrier trapped elsewhere 0.5 eV. Charges that weren't tried can be lower, as the film itself can trap further carriers. A bond is any contact within 0.45 Å of the covalent radii's sum that no third atom bridges at over 80°. Formation energies have the Fermi level at the method's own valence edge, and exchange atoms with bcc Mo and ω-Zr. They leave out what the glass itself gained, where undoing the defect shows a gain. If the Mo held all the change, its formal valence would be the charge plus 4. An atom's spin or share is that in its Voronoi cell.", "charges_tried": ["+2", "+1", "0", "−1"], "site": "2 of 6", "place_angstrom": [0.94, 1.93, 1.68], "bonds_of_the_Zr_that_was_there_in_r2scan": "O at 2.00, O at 2.01, O at 2.12, O at 2.22, O at 2.28, O at 2.30, O at 2.70 Å", "the_host_cells_atoms_by_number_of_bonds_in_r2scan": {"O": {"2": 3, "3": 43, "4": 26}, "Zr": {"5": 1, "6": 15, "7": 16, "8": 4}}, "structure_before_relaxing_made_from_the_r2scan_host": {"lattice_angstrom": [[10.861, 0.151, -0.11], [0.15, 10.76, 0.045], [-0.113, 0.045, 11.464]], "positions_angstrom": {"O1": [0.73, 4.31, 7.29], "O2": [6.19, 6.11, 2.67], "O3": [8.78, 1.59, 7.95], "O4": [4.35, 8.71, 2.46], "O5": [4.2, 3.57, 3.59], "O6": [9.13, 3.8, 9.23], "O7": [7.6, 9.47, 9.8], "O8": [1.07, 7.69, 3.89], "O9": [5.86, 8.81, 6.15], "O10": [7.68, 1.45, 10.52], "O11": [7.83, 4.8, 4.19], "O12": [6.76, 4.52, 10.33], "O13": [4.13, 9.44, 11.27], "O14": [4.54, 1.29, 11.32], "O15": [1.92, 7.58, 10.97], "O16": [0.41, 2.26, 9.18], "O17": [2.06, 2.89, 0.31], "O18": [6.11, 3.83, 1.19], "O19": [1.89, 5.22, 5.14], "O20": [6.24, 3.5, 5.52], "O21": [0.19, 0.56, 0.43], "O22": [4.6, 7.07, 7.99], "O23": [7.41, 7.14, 4.8], "O24": [0.77, 10.2, 3.79], "O25": [3.66, 10.44, 4.67], "O26": [0.07, 10.2, 6.84], "O27": [3.08, 10.4, 7.68], "O28": [3.69, 4.33, 6.91], "O29": [3.76, 1.9, 5.94], "O30": [10.2, -0.07, 9.42], "O31": [2.92, 2.02, 8.66], "O32": [1.68, 2.32, 4.25], "O33": [6.6, 6.89, 9.81], "O34": [0.8, 1.76, 6.66], "O35": [5.22, 6.02, 5.3], "O36": [10.17, 5.62, 4.28], "O37": [10.24, 1.79, 2.98], "O38": [8.07, 9.63, 7.39], "O39": [2.84, 6.3, 2.16], "O40": [9.06, 10.29, 1.9], "O41": [8.75, 6.04, 10.92], "O42": [6.71, 9.46, 3.83], "O43": [2.85, 5.44, 9.22], "O44": [2.15, 10.86, 10.16], "O45": [7.63, 2.49, 3.04], "O46": [9.8, 7.99, 6.16], "O47": [0.65, 5.04, 10.47], "O48": [8.58, 4.92, 1.79], "O49": [0.96, 8.74, 9.03], "O50": [7.55, 6.92, 7.42], "O51": [1.6, 6.89, 7.17], "O52": [6.26, 4.65, 7.89], "O53": [5.37, 1.07, 2.92], "O54": [9.03, 4.99, 6.86], "O55": [10.57, 6.73, 1.85], "O56": [10.1, 6.87, 8.51], "O57": [10.09, 3.06, 0.39], "O58": [6.09, 0.96, 6.67], "O59": [9.24, 8.35, 3.64], "O60": [0.41, 4.04, 2.4], "O61": [6.71, 10.44, 1.16], "O62": [7.72, 7.58, 1.28], "O63": [10.16, 8.82, 0.2], "O64": [8.83, 10.87, 4.72], "O65": [4.8, 6.33, 11.43], "O66": [9.67, 2.81, 5.3], "O67": [4.3, 3.73, 10.22], "O68": [3.55, 7.81, 4.91], "O69": [1.77, 8.99, 1.58], "O70": [2.76, 0.76, 2.15], "O71": [5.67, 1.89, 8.96], "O72": [5.43, 10.08, 8.53], "Zr73": [6.92, 5.76, 0.53], "Zr74": [5.48, 7.71, 4.08], "Zr75": [2.1, 3.29, 6.04], "Zr76": [3.45, 6.35, 6.39], "Zr77": [9.7, 1.86, 10.3], "Zr78": [2.2, 3.52, 9.95], "Zr79": [5.98, 2.73, 10.94], "Zr80": [10.01, 8.99, 7.95], "Zr81": [4.66, 10.47, 6.44], "Zr82": [8.51, 6.56, 3.11], "Zr83": [-0.11, 6.03, 6.3], "Zr84": [7.44, 0.43, 2.96], "Zr85": [8.24, 5.58, 8.99], "Zr86": [4.92, 5.52, 9.45], "Zr87": [8.14, 9.26, 0.3], "Zr88": [8.09, 9.03, 5.37], "Zr89": [9.41, 3.56, 3.41], "Zr90": [4.7, 10.61, 1.38], "Zr91": [6.38, 8.25, 8.31], "Zr92": [7.22, 0.53, 8.55], "Zr93": [1.25, 6.65, 9.27], "Zr94": [5.25, 2.88, 7.09], "Zr95": [7.05, 5.39, 6.02], "Zr96": [2.51, 9.1, 3.61], "Zr97": [10.63, 8.91, 2.32], "Zr98": [10.33, 5.08, 0.46], "Zr99": [10.6, 0.93, 4.9], "Zr100": [3.9, 0.38, 9.58], "Zr101": [9.94, 3.18, 7.4], "Zr102": [0.9, 9.53, 11.03], "Zr103": [3.56, 7.54, 0.77], "Zr104": [1.12, 0.43, 8.23], "Zr105": [6.09, 3.96, 3.24], "Zr106": [1.28, 5.77, 3.23], "Zr107": [3.61, 1.68, 3.81], "Mo108": [0.94, 1.93, 1.68]}}, "gap_in_hse06_ev": 5.35, "gap_in_r2scan_ev": 4.2, "levels": [{"charges": "+2/+1", "above_valence_edge_in_hse06_ev": 2.49, "below_conduction_edge_in_hse06_ev": 2.86, "above_valence_edge_in_r2scan_ev": 1.97}, {"charges": "+1/0", "above_valence_edge_in_hse06_ev": 3.16, "below_conduction_edge_in_hse06_ev": 2.19, "above_valence_edge_in_r2scan_ev": 2.48}, {"charges": "0/−1", "above_valence_edge_in_hse06_ev": 4.01, "below_conduction_edge_in_hse06_ev": 1.34, "above_valence_edge_in_r2scan_ev": 3.29}], "vertical_levels": [{"from_charge": "+2", "to_charge": "+1", "above_valence_edge_in_hse06_ev": 3.87, "below_conduction_edge_in_hse06_ev": 1.48}, {"from_charge": "+1", "to_charge": "+2", "above_valence_edge_in_hse06_ev": 1.17, "below_conduction_edge_in_hse06_ev": 4.18}, {"from_charge": "+1", "to_charge": "0", "above_valence_edge_in_hse06_ev": 4.44, "below_conduction_edge_in_hse06_ev": 0.91}, {"from_charge": "0", "to_charge": "+1", "above_valence_edge_in_hse06_ev": 2.02, "below_conduction_edge_in_hse06_ev": 3.33}, {"from_charge": "0", "to_charge": "−1", "above_valence_edge_in_hse06_ev": 5.14, "below_conduction_edge_in_hse06_ev": 0.21}, {"from_charge": "−1", "to_charge": "0", "above_valence_edge_in_hse06_ev": 2.8, "below_conduction_edge_in_hse06_ev": 2.55}], "u_by_charge_in_hse06_ev": {"+1": 0.67, "0": 0.85}, "states_in_hse06": [{"charge": "+2", "unpaired_electrons": 0, "lowest_of_the_charges_tried_at_fermi_levels": "below 2.49 eV", "formation_energy_in_r2scan_ev": 1.2, "correction_included_in_hse06_ev": 0.29, "bonds_of_the_added_Mo": "O at 1.77, O at 1.80, O at 1.82, O at 1.93, O at 2.17, O at 2.19 Å", "other_minima": [{"uncorrected_energy_over_this_in_hse06_ev": 0.22, "unpaired_electrons": 0}], "unpaired_electrons_tried_in_either_method": [0], "starts": {"HSE06": 2, "r²SCAN": 7}, "largest_force_ev_per_angstrom": 0.037, "relaxed_positions_of_atoms_that_moved_over_0.15_angstrom": {"O17": [1.84, 2.91, 0.32], "O21": [0.24, 0.68, 0.52], "O27": [3.13, 10.59, 7.82], "O31": [2.6, 2.4, 8.31], "O32": [1.67, 2.28, 4.62], "O34": [0.59, 1.8, 6.76], "O37": [10.5, 1.86, 2.87], "O44": [2.17, 11.02, 10.22], "O70": [2.32, 1.18, 2.21], "O71": [5.48, 1.76, 9.0], "Zr75": [2.12, 3.24, 6.37], "Zr77": [9.54, 1.94, 10.23], "Zr78": [2.1, 3.62, 9.84], "Zr90": [4.85, 10.54, 1.45], "Zr100": [3.95, 0.16, 9.73], "Zr107": [3.5, 1.78, 3.89], "Mo108": [0.86, 2.0, 1.52]}}, {"charge": "+1", "unpaired_electrons": 1, "carriers": "on or beside the defect", "lowest_of_the_charges_tried_at_fermi_levels": "above 2.49 eV and below 3.16 eV", "formation_energy_in_r2scan_ev": 3.17, "correction_included_in_hse06_ev": 0.08, "bonds_of_the_added_Mo": "O at 1.78, O at 1.87, O at 1.88, O at 1.90, O at 2.19 Å", "atoms_with_most_spin": [{"atom": "Mo108", "spin": 0.81}], "unpaired_electrons_tried_in_either_method": [1], "starts": {"HSE06": 1, "r²SCAN": 8}, "largest_force_ev_per_angstrom": 0.027, "relaxed_positions_of_atoms_that_moved_over_0.15_angstrom": {"O17": [1.94, 2.73, 0.44], "O27": [3.15, 10.58, 7.85], "O31": [2.61, 2.42, 8.32], "O32": [1.7, 2.25, 4.57], "O34": [0.62, 1.8, 6.75], "O37": [10.48, 1.87, 2.87], "O39": [2.76, 6.18, 2.07], "O44": [2.16, 11.01, 10.22], "O70": [2.85, 0.48, 2.36], "O71": [5.5, 1.78, 9.0], "Zr75": [2.14, 3.23, 6.33], "Zr77": [9.56, 1.84, 10.17], "Zr98": [10.29, 5.26, 0.5], "Zr100": [3.95, 0.12, 9.78], "Mo108": [0.55, 2.14, 1.38]}}, {"charge": "0", "unpaired_electrons": 2, "carriers": "on or beside the defect", "lowest_of_the_charges_tried_at_fermi_levels": "above 3.16 eV and below 4.01 eV", "formation_energy_in_r2scan_ev": 5.65, "bonds_of_the_added_Mo": "O at 1.87, O at 1.88, O at 2.04, O at 2.05, O at 2.29, O at 2.49 Å", "atoms_with_most_spin": [{"atom": "Mo108", "spin": 1.6}], "unpaired_electrons_tried_in_either_method": [0, 2], "starts": {"HSE06": 2, "r²SCAN": 9}, "largest_force_ev_per_angstrom": 0.035, "relaxed_positions_of_atoms_that_moved_over_0.15_angstrom": {"O27": [3.14, 10.56, 7.81], "O31": [2.61, 2.36, 8.31], "O32": [1.69, 2.28, 4.58], "O34": [0.6, 1.79, 6.73], "O37": [10.41, 1.85, 2.96], "O71": [5.53, 1.78, 8.98], "Zr75": [2.14, 3.22, 6.36], "Zr100": [3.95, 0.14, 9.74], "Mo108": [0.76, 2.0, 1.45]}}, {"charge": "−1", "unpaired_electrons": 3, "carriers": "on or beside the defect", "lowest_of_the_charges_tried_at_fermi_levels": "above 4.01 eV", "formation_energy_in_r2scan_ev": 8.95, "correction_included_in_hse06_ev": 0.1, "bonds_of_the_added_Mo": "O at 2.01, O at 2.02, O at 2.09, O at 2.14, O at 2.26, O at 2.45 Å", "atoms_with_most_spin": [{"atom": "Mo108", "spin": 2.39}, {"atom": "O17", "spin": 0.1, "from_the_added_atom_angstrom": 2.0, "bonds": "Zr at 1.86, Mo at 2.01 Å"}], "unpaired_electrons_tried_in_either_method": [1, 3], "starts": {"HSE06": 1, "r²SCAN": 10}, "largest_force_ev_per_angstrom": 0.043, "relaxed_positions_of_atoms_that_moved_over_0.15_angstrom": {"O17": [2.06, 2.77, 0.15], "O32": [1.73, 2.41, 4.4], "Mo108": [0.81, 2.03, 1.53]}}]}